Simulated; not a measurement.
{"formula": "LaB5O9", "space_group": "P2_1/c", "property": "refractive index and optical absorption", "method": {"name": "r²SCAN by independent particles, moved to HSE06's gap, without excitons, local fields, phonons or spin–orbit coupling", "program": "dft", "known_error": "In our tests on 54 crystals with direct gaps over 1.2 eV, it missed the refractive index measured below the gap by 3% on average, while Abbe numbers were about a quarter too high, and absorption near the edge was often only half the measured."}, "notes": ["r²SCAN misplaces the f levels of La, so the transitions from or to them are unreliable.", "The onsets share the error of HSE06's gap. In our tests on 19 crystals other than halides to which it gave over 6 eV, HSE06 missed the measured gap, mostly an edge of absorption, by 0.65 eV on average, and was usually too narrow.", "Coordinates of k are in the reciprocal axes of the conventional cell.", "The remaining notes are on the crystal's structure and ground state.", "The gap in r²SCAN is typically 20 to 30% too narrow, by our tests."], "caution": "Some of these results are doubtful; see the notes after them.", "values": {"refractive_index_at_long_wavelengths": 1.66, "electronic_permittivity": 2.77, "refractive_index_at_589_nm": 1.68, "refractive_index_at_589_nm_by_polarisation": {"along a": 1.67, "along b": 1.67, "perpendicular to the ab plane": 1.69}, "birefringence_at_long_wavelengths": 0.021, "birefringence_at_589_nm": 0.022, "abbe_number": 85, "onset_of_direct_absorption_at_1_per_μm_eV": 7.52, "onset_above_band_gap_eV": 0.06, "onset_of_direct_absorption_at_10_per_μm_eV": 7.87, "direct_absorption_at_589_nm_per_μm": 0, "efficiency_of_an_ideal_solar_cell_0.5_μm_thick_by_direct_absorption_percent": 0.0}, "structure": {"cell": {"a": 6.45, "b": 11.719, "c": 8.182, "beta": 105.12}, "sites": [["La", "4e", 0.2494, 0.1742, 0.3582], ["B", "4e", 0.1457, 0.0351, 0.7447], ["B", "4e", 0.1886, 0.6299, 0.9083], ["B", "4e", 0.2262, 0.7482, 0.1695], ["B", "4e", 0.2889, 0.0539, 0.0446], ["B", "4e", 0.4821, 0.5983, 0.7738], ["O", "4e", 0.0674, 0.5254, 0.8386], ["O", "4e", 0.1115, 0.7222, 0.7823], ["O", "4e", 0.1379, 0.6601, 0.0659], ["O", "4e", 0.2194, 0.5137, 0.4025], ["O", "4e", 0.2402, 0.1663, 0.0466], ["O", "4e", 0.2792, 0.0999, 0.6758], ["O", "4e", 0.4011, 0.0095, 0.1973], ["O", "4e", 0.4127, 0.699, 0.6629], ["O", "4e", 0.4161, 0.6127, 0.9302]], "relaxed_in": "r²SCAN", "starting_structure": "a measured one from the Crystallography Open Database"}, "ground_state": {"method": "r²SCAN", "program": "dft", "energy_above_hull_meV_per_atom": 0, "magnetic_order": "none"}, "notes_on_the_results": {"notes": ["Every transition is moved up by 2.06 eV, which makes the least direct gap 7.50 eV, as in HSE06. The band gap in HSE06 is 7.46 eV, and without phonons nothing is absorbed between the two.", "The transition across r²SCAN's least direct gap, at a point near k = (0.41, 0, 0.29), is weak: its Kane energy 2|p|²/m is 0.03 eV, as a mean over polarisations. That is summed over the 8 transitions within about 0.03 eV of the lowest. The first transition at that point whose mean Kane energy is 1 eV or more lies 2.47 eV higher.", "The polarisations' onsets lie close together: their spread, from where one reaches 1 per μm to where all do, is 0.01 eV.", "Up to 14 eV, the mean ε₂, smoothed, has peaks of 0.60 at 8.4 eV and 4.0 at 11.3 eV.", "Spin–orbit coupling, which is left out, narrows the band gap by 0.07 eV, and may move the onsets by as much."]}, "run_times": {"this_property": ["HSE06 single point with band energies (60 atoms, 12 k-points, bands at 7 k-points): 47 s on 16 vCPUs (AMD EPYC).", "r²SCAN single point with independent-particle optics, 2 runs (60 atoms, 36 k-points): 23 s (1 k-point for the optics, 146 empty bands) and 16 min (193 empty bands) on 16 vCPUs (AMD EPYC).", "Together these used 4.5 vCPU-hours."]}}